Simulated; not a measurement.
{"formula": "Ca5Ge3", "space_group": "I4/mcm", "property": "optical response and colour of a metal", "method": {"name": "r²SCAN", "program": "dft", "known_error": "In our tests on 21 metals, its reflectance near 633 nm missed the measured one by 4 percentage points in the median, but by 19 to 28 in copper, TiN and AuAl₂, and in an earlier test by 38 in VN."}, "notes": ["The spectrum is that of independent particles, without local fields or spin–orbit coupling. The free electrons' damping isn't calculated, but taken as 0.1 eV. The transitions between bands are smeared by 0.1 eV, and their lifetimes, which would smooth peaks and dips, are left out.", "A reflectance is a flat surface's at normal incidence, and the colour is that of its mirror reflection in daylight. They and ε are means over polarisations. The film is free-standing and has that mean ε, and the sunlight is AM1.5G. The sphere is far smaller than the wavelength, and a value for a range is a mean over photon energy."], "caution": "Some of these results are doubtful; see the notes after them.", "structure": {"cell": {"a": 7.692, "c": 14.806}, "sites": [["Ca", "4c", 0, 0, 0], ["Ca", "16l", 0.1794, 0.6794, 0.139], ["Ge", "4a", 0, 0, 0.25], ["Ge", "8h", 0.3826, 0.8826, 0]], "relaxed_in": "r²SCAN", "starting_structure": "a measured one from the Crystallography Open Database"}, "values": {"unscreened_plasma_energy_of_free_electrons_eV": null, "polarisation_of_plasmon_and_onset": "none, as they are those of the mean ε", "lowest_plasmon_eV": null, "interband_onset_eV": null, "reflectance_percent": {"450 nm": 52, "550 nm": 51, "633 nm": 40, "650 nm": 39}, "permittivity_at_633_nm": {"ε1": 15, "ε2": 9.7}, "interband_ε2": {"0.5 eV": 4.1, "0.75 eV": 3.7, "1 eV": 6.2, "1.25 eV": 7.4, "1.5 eV": 8.9, "2 eV": 10, "3 eV": 13, "5 eV": 5.6}, "colour_CIELAB": {"L*": 76, "a*": -8, "b*": -3, "C*": 9}, "sunlight_absorbed_by_an_opaque_piece_percent": 57, "daylight_through_a_10_nm_film_percent": 22, "width_of_hyperbolic_range_eV": 0.0, "absorption_of_a_small_sphere_in_water_um2_per_um3": {"400 to 700 nm": 12, "700 to 1350 nm": 2.8}, "mean_interband_ε2_from_800_to_2500_nm": 6.0}, "ground_state": {"method": "r²SCAN", "program": "dft", "energy_above_hull_meV_per_atom": 1, "magnetic_order": "none"}, "notes_on_the_results": {"notes": ["In this method it is a semimetal, whose few free carriers depend on how the Fermi level is smeared. Their plasma energy comes out about 0.9 eV (0.9 across c and 0.8 along c), which is too rough to count as a value, and the plasmon gets none either.", "Up to 8 eV, the mean ε₂ of the transitions between bands has a local peak of 27 at 2.4 eV. It is already over 1 at 0.3 eV, the lowest energy that is looked at, so no onset is given.", "At 633 nm, depending on the polarisation, it reflects 39% across c and 42% along c, a contrast of 3 points.", "The absorption of a small sphere of it in water has no strong, clear peak between 0.5 and 5 eV, but rises to 75 μm² per μm³ by 5 eV. The sphere's plasmon needs ε₁ near −3.5 and a small ε₂.", "From 2.51 eV to 2.69 eV, ε₁ is negative for one polarisation and positive for another. But to count as hyperbolic it has to be larger in size than ε₂ in both, and no such range is 0.05 eV wide. Within that stretch it comes nearest at 2.64 eV, where ε is 0.47 + 17i across c and −1.1 + 18i along c."]}, "run_times": {"this_property": ["r²SCAN single point with independent-particle optics (16 atoms, 147 k-points, 170 empty bands): 31 min on 4 vCPUs (AMD EPYC)."]}}